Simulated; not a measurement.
{"formula": "La2Rh3ZnGe4", "space_group": "P-4m2", "property": "Bader charges", "method": {"name": "r²SCAN, with Bader's analysis of the density", "program": "our DFT code", "known_error": "In our tests on over 100 crystals, our DFT code's and VASP's mean charges of an element differed by 0.01 e in the median, and by about 0.3 e at most, in perchlorates, where our DFT code's match a calculation with all the electrons."}, "notes": ["Sites are numbered by element in the order of the structure's list, and are given only where an element's atoms differ by 0.05 e or more.", "A Bader charge is not an oxidation state: in a salt it's usually smaller, and in an alloy it also counts how the atoms share the space.", "Our own script averages the atoms' charges, and gives any maximum of the density on a bond between two like atoms of a non-metal or metalloid to those atoms.", "Electrons between the atoms, as in an electride, count as an atom's unless the density has a maximum there."], "structure": {"cell": {"a": 4.319, "c": 10.136}, "sites": [["La", "2g", 0, 0.5, 0.2544], ["Rh", "1a", 0, 0, 0], ["Rh", "2g", 0, 0.5, 0.6206], ["Zn", "1b", 0.5, 0.5, 0], ["Ge", "1c", 0.5, 0.5, 0.5], ["Ge", "1d", 0, 0, 0.5], ["Ge", "2g", 0, 0.5, 0.8637]], "relaxed_in": "r²SCAN", "starting_structure": "a calculated one from the Alexandria database"}, "values": {"mean_charges_e": {"La": 1.58, "Rh": -0.89, "Zn": 0.13, "Ge": -0.16}, "charges_of_unlike_sites_e": {"Rh1": -0.76, "Rh2": -0.95, "Ge1": 0.06, "Ge2": 0.05, "Ge3": -0.37}, "mean_basin_volumes_Å3": {"La": 21.2, "Rh": 20.4, "Zn": 15.0, "Ge": 17.6}}, "ground_state": {"method": "r²SCAN", "program": "our DFT code", "energy_above_hull_meV_per_atom": 45, "magnetic_order": "none"}, "run_times": {"this_property": ["Our DFT code, r²SCAN single point with Bader charges (10 atoms, 486 k-points): 55 s on 4 vCPUs (AMD EPYC)."]}}